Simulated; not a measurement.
{"material": "amorphous Si₅₄Al₃₃Ca₁₃ oxide", "nominal_atomic_percent": {"Al": 12.2, "Ca": 4.81, "O": 63.03, "Si": 19.96}, "how_its_cells_were_made": "The learned potential PET-MAD-S 1.6 cooled 6 melts of about 99 atoms (starting temperature 3800 to 4100 K) at 85 to 90 K/ps, with its pressure corrected to DFT's, to 45% of their starting temperature, and then to 300 K in a few ps. VASP, in r²SCAN+rVV10 without spin, then relaxed each glass's atoms and volume at 0 K. Springs kept the hot anions from pairing. So fast a quench leaves more disorder than a real glass has, and the composition may really crystallise or unmix.", "cell": "Number 4 of 6. One cell's values scatter about the glass's.", "atoms_in_the_cell": {"Al": 12, "Ca": 4, "O": 62, "Si": 20}, "structure": {"method": "A learned potential's quench, last relaxed in r²SCAN+rVV10 by our DFT code.", "cubic_cell_side_angstrom": 11.308, "positions_angstrom": {"Al": [[10.6, 9.68, 8.05], [5.56, 6.05, 0.01], [9.14, 5.37, 3.95], [4.68, 8.68, 2.99], [0.11, 2.85, 5.8], [10.31, 9.62, 4.84], [8.61, 7.01, 6.03], [5.54, 0.44, 9.62], [7.1, 8.85, 5.03], [8.53, 8.3, 10.37], [6.79, 2.91, 0.16], [1.73, 3.67, 8.38]], "Ca": [[4.31, 3.6, 9.89], [2.66, 8.21, 6.64], [8.18, 0.8, 6.0], [5.79, 7.83, 8.16]], "O": [[5.7, 7.6, 10.47], [8.52, 6.57, 10.1], [0.1, 6.25, 2.8], [9.11, 4.48, 8.44], [1.59, 6.62, 4.97], [10.71, 1.68, 2.74], [8.11, 1.48, 3.53], [5.64, 1.92, 10.53], [6.51, 2.93, 1.91], [9.14, 0.11, 1.44], [1.83, 7.43, 9.84], [5.7, 10.27, 10.48], [0.5, 3.53, 4.31], [1.4, 6.08, 0.58], [0.36, 11.22, 8.47], [5.86, 6.39, 1.66], [4.33, 10.07, 3.98], [2.53, 5.26, 2.82], [0.52, 3.88, 1.73], [6.19, 4.47, 10.84], [3.72, 7.43, 3.78], [10.39, 8.7, 9.72], [10.2, 6.38, 5.01], [3.86, 5.75, 10.9], [0.94, 1.43, 6.24], [8.88, 8.68, 5.23], [7.58, 8.81, 0.42], [6.91, 7.58, 6.2], [6.35, 8.17, 3.55], [0.56, 8.38, 7.82], [4.11, 0.5, 8.59], [3.31, 3.86, 7.6], [9.14, 10.61, 7.65], [10.85, 0.95, 10.89], [9.26, 6.98, 7.6], [4.52, 9.42, 7.28], [3.92, 6.49, 7.42], [2.41, 10.63, 6.87], [11.2, 10.25, 6.27], [5.68, 4.65, 6.62], [9.67, 2.72, 6.3], [7.68, 9.02, 8.98], [1.96, 4.71, 9.7], [8.23, 6.46, 3.0], [6.69, 3.16, 4.68], [8.1, 5.24, 5.47], [4.96, 9.01, 1.34], [8.7, 11.04, 10.21], [1.45, 2.15, 9.21], [0.27, 3.86, 7.34], [10.15, 2.09, 8.76], [5.54, 1.11, 3.61], [5.96, 5.6, 4.08], [9.53, 3.95, 3.13], [6.7, 10.55, 5.1], [4.59, 0.5, 5.99], [10.99, 6.15, 9.28], [0.15, 8.59, 4.09], [8.4, 2.2, 11.25], [3.54, 5.03, 5.21], [6.86, 0.33, 8.35], [9.71, 11.04, 4.13]], "Si": [[0.11, 1.31, 9.43], [10.96, 3.25, 2.96], [5.98, 8.97, 0.08], [6.67, 2.24, 3.32], [10.01, 3.34, 7.77], [6.64, 6.61, 2.99], [0.33, 7.63, 9.25], [4.02, 10.94, 7.26], [9.23, 0.83, 11.28], [9.42, 0.73, 2.9], [5.24, 11.2, 4.63], [4.07, 5.04, 6.74], [6.56, 4.68, 5.25], [7.99, 10.6, 8.82], [0.18, 7.01, 4.23], [2.96, 6.08, 4.14], [9.4, 6.03, 8.88], [1.16, 5.34, 1.96], [0.97, 0.0, 6.87], [2.32, 6.02, 10.56]]}}, "density": {"method": "The volume that VASP's r²SCAN+rVV10 gave after the learned potential's quench.", "known_error": "It was 4% from the measured density (root mean square) in 45 oxide glasses and dense films.", "caution": "Some of these results are doubtful; see the notes after them.", "g_per_cm3": 2.34, "notes_on_the_results": {"caution": ["In this cell, 7.4% of the volume lies over 2.2 Å from any atom, where another cell of this glass has 1%. Such holes can put the density, the conductivity and the dielectric constants far under a dense film's."]}}, "thermal_conductivity": {"method": "Calculated by the harmonic theory of Allen and Feldman, in r²SCAN+rVV10 without spin, by our plane-wave PAW DFT code. That relaxed the cell's atoms again at its volume, to 0.003 eV/Å, and found its force constants by perturbation theory, at 500 eV and Γ. They were interpolated to 4×4×4 wavevectors, with the long-ranged forces of the Born charges. A mode's diffusivity sums its couplings to the others by the heat flux, and we gave that sum's delta function a Gaussian's standard deviation of 1.5 meV, which is four spacings of the lower half of the modes. The modes have Bose–Einstein statistics, and the structure is frozen at every temperature. Anharmonicity, the long free paths of sound waves, any electrons' heat and a film's interfaces are left out.", "known_error": "It usually reads low, and it failed its check on films. For about 55 bulk oxide glasses at room temperature, it gave a median 0.8 of the measured value, and 0.65 to 1.1 for eight in ten. About a quarter of those were measured as diffusivities, which we multiplied by our own heat capacities. For 19 oxide and nitride films the median was 0.8 too, but that range was 0.5 to 1.6, and it predicted the changes between one laboratory's films no better than assuming none. In–Zn and In–Ga–Zn oxides read 0.45 to 0.75, and no oxide of Hf or Zr could be checked. Other temperatures are nearly unchecked, and the cold values can be much lower still, as Si₃N₄'s was at 100 K.", "at_300_k_w_per_m_k": 0.821, "along_x_y_and_z_at_300_k_w_per_m_k": [0.787, 0.897, 0.778], "by_temperature_w_per_m_k": {"100 K": 0.405, "150 K": 0.568, "200 K": 0.68, "250 K": 0.761, "300 K": 0.821, "400 K": 0.902, "500 K": 0.951, "600 K": 0.984}}, "dielectric_response": {"method": "Perturbation theory in r²SCAN+rVV10 by our DFT code, on a shifted 2×2×2 mesh, with the ions' part from the harmonic modes at Γ. One soft mode can dominate that part in a cell.", "known_error": "These weren't themselves checked against measurements. In 356 oxide cells both constants were a median 2% above those of a method in VASP, whose static constant erred by about 25% against measured oxides. That one was 1.6 to 1.8 times too high for five of nine films with much La or Zr, and only 0.4 to 0.6 of the four highest measured constants, those of Nb₂O₅, SrTa₂O₆, LaLuO₃ and a bismuth borate.", "electronic_dielectric_constant": 2.26, "static_dielectric_constant": 4.91, "mean_born_charges_e": {"Al": 2.6, "Ca": 2.31, "O": -1.64, "Si": 3.06}}, "run_times": ["r²SCAN+rVV10 relaxation, perturbation theory with a field and Allen–Feldman sums in our DFT code (98 atoms): 350 s on 16 vCPUs (AMD EPYC)."]}